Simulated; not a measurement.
{"formula": "SrNiCmO4", "space_group": "I4mm", "property": "magnetic ground state among collinear orders", "method": {"name": "r²SCAN+U (U = 2.4 eV on Ni)", "program": "dft", "known_error": "On oxides and halides with a U in our tests, it told rightly whether a magnet has a net moment or is an antiferromagnet in 158 of 184, missed measured ordered moments by 0.3 μB on average, and gave an order to 10 of 11 that really have none."}, "notes": ["The moments are spins alone, and a site's is that within a sphere whose radius is about 0.4 of its atom's shortest bond.", "A label such as O1 counts that element's sites, in the structure's order.", "The values with spin–orbit coupling rest on a further run, with no atom moved and the spins started along c. All the others leave it out.", "The polarisation is averaged over about 0.1 eV.", "Nearly all the compounds of Cm from which the hull is built are copies of like elements' compounds, so a missing competing phase is likelier than usual."], "caution": "Some of these results are doubtful; see the notes after them.", "values": {"magnetic_order": "ferromagnetic", "kind_of_order_is_decided_in_this_method": true, "net_moment_μB_per_formula_unit": 8.0, "magnetisation_T": 1.06, "site_moments_μB": {"Ni": 1.19, "Cm": 6.36, "O1": -0.05, "O3": -0.07}, "spin_polarisation_at_fermi_level_percent": 100, "whole_band_gap_of_the_insulating_spin_eV": 2.63, "with_spin_orbit": {"sizes_of_spin_moments_μB": {"Ni": 1.19, "Cm": 6.17}, "net_spin_moment_μB_per_formula_unit": 7.83}, "without_it_on_the_same_k_points": {"sizes_of_spin_moments_μB": {"Ni": 1.19, "Cm": 6.36}, "net_spin_moment_μB_per_formula_unit": 8.0}, "list_of_orders": [{"order": "parallel spins", "energy_meV_per_magnetic_atom": 0}, {"order": "spins opposed in all of the Cm–Ni pairs at 3.19 Å, none of the Ni–Ni pairs at 3.79 Å, none of the Cm–Ni pairs at 4.38 Å and none of the Cm–Cm pairs at 5.36 Å", "energy_meV_per_magnetic_atom": 12.3}, {"order": "spins opposed in none of the Cm–Ni pairs at 3.19 Å, none of the Ni–Ni pairs at 3.79 Å, all of the Cm–Ni pairs at 4.38 Å and none of the Cm–Cm pairs at 5.36 Å", "energy_meV_per_magnetic_atom": 13.5}, {"order": "Cm opposed to Ni (spins opposed in all of the Cm–Ni pairs at 3.19 Å, none of the Ni–Ni pairs at 3.79 Å, all of the Cm–Ni pairs at 4.38 Å and none of the Cm–Cm pairs at 5.36 Å)", "energy_meV_per_magnetic_atom": 15.0}]}, "structure": {"cell": {"a": 3.788, "c": 12.27}, "sites": [["Sr", "2a", 0, 0, 0], ["Ni", "2a", 0, 0, 0.3618], ["Cm", "2a", 0, 0, 0.7197], ["O", "2a", 0, 0, 0.1962], ["O", "2a", 0, 0, 0.5309], ["O", "4b", 0, 0.5, 0.3497]], "relaxed_in": "r²SCAN+U (U = 2.4 eV on Ni)", "starting_structure": "a guess, made by putting other elements into another crystal's structure, with its cell estimated from like compounds, by learned potentials and a fit to DFT's volumes"}, "ground_state": {"method": "r²SCAN+U", "program": "dft", "energy_above_hull_meV_per_atom": 18}, "notes_on_the_results": {"notes": ["By their coarse meshes of k-points, the list's energies can be several meV off.", "The pairs that O bridges at over 140° are Ni–O–Ni at 3.79 Å (171°); Cm–O–Ni at 4.39 Å (180°); and Cm–O–Cm at 5.36 Å (168°).", "This is the lowest state found from 11 collinear starts. The list's distances and energies, per Ni or Cm atom, are from rougher runs with fewer k-points, on the structure relaxed from parallel spins. With the full k-points, and relaxed only where that promised a gain, the best other state lies 6.2 meV per Ni or Cm atom higher. The list leaves out further states, from +24 up.", "The electrons with a U may settle in several states, and this is the lowest that a search found in this cell.", "It is a half-metal, with its gap in the minority spin.", "The crystal comes out as a metal with its U, which suits insulators: a U favours moments, and an order of charges or orbitals that would open a gap can be missed.", "Spin–orbit coupling takes the ground state's density of states at the Fermi level from 0.14 to 0.19 per eV per atom."]}}